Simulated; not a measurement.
{"formula": "Pd3Au4Zn2", "space_group": "Immm", "property": "plasma frequency and Fermi velocity", "method": {"name": "r²SCAN", "program": "The DFT code and BoltzTraP2 26.3.1", "known_error": "In our tests on 28 metals, its plasma frequencies missed the measured ones by 13% in the median and were mostly too high, most of all in the magnets Fe and FeSn, at 1.7 and 2.6 times the measured."}, "notes": ["BoltzTraP2 interpolated the bands from 250 irreducible k-points. The sums over the Fermi surface are at 300 K, without spin–orbit coupling. The plasma frequency is Drude's, unscreened. All electrons are taken to have one mean free path λ, which isn't calculated. Correlations that make electrons heavier are left out."], "structure": {"cell": {"a": 2.835, "b": 7.679, "c": 13.325}, "sites": [["Pd", "2a", 0, 0, 0], ["Pd", "4j", 0.5, 0, 0.3691], ["Au", "8l", 0, 0.3245, 0.3306], ["Zn", "4h", 0, 0.1789, 0.5]], "relaxed_in": "r²SCAN", "starting_structure": "a calculated one from the Alexandria database"}, "values": {"plasma_frequency_eV": 6.52, "rms_fermi_velocity_1e5_m_per_s": 9.4, "resistivity_times_mean_free_path_1e-16_ohm_m2": 11.3, "lowest_plasma_frequency_eV": 6.05, "highest_plasma_frequency_eV": 7.07, "resistivity_times_mean_free_path_along_best_axis_1e-16_ohm_m2": 9.28, "resistivity_times_mean_free_path_along_worst_axis_1e-16_ohm_m2": 13.3}, "ground_state": {"method": "r²SCAN", "program": "dft", "energy_above_hull_meV_per_atom": 90, "magnetic_order": "none"}, "notes_on_the_results": {"notes": ["The plasma frequency is 7.07 eV along a, 6.40 along c and 6.05 along b, with a root mean square of 6.52. On their own k-mesh, these sums have 0.30 states per eV and atom at the Fermi level.", "The resistivity times λ is 9.28 × 10⁻¹⁶ Ω m² along a, 12.1 along c and 13.3 along b, with a harmonic mean of 11.3."]}, "run_times": {"this_property": ["r²SCAN single point with band energies (9 atoms, 320 k-points, bands at 96 k-points): 38 s on 4 vCPUs (Intel Xeon).", "r²SCAN single point with band energies, 2 runs (9 atoms, 320 k-points): 23 s (bands at 320 k-points) and 24 s (bands at 250 k-points) on 16 vCPUs (Intel Xeon).", "BoltzTraP2, band interpolation and Boltzmann transport, 2 runs (9 atoms, 7 bands): 14 s (250 irreducible k-points) and 17 s (96 irreducible k-points) on 4 vCPUs (AMD EPYC).", "Together these used 17 vCPU-minutes."]}}